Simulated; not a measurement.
{"formula": "Cs2LiPO4", "space_group": "Cmc2_1", "property": "infrared spectrum", "method": {"name": "r²SCAN, from the harmonic vibrations at Γ and the Born charges", "program": "dft", "known_error": "In our tests of r²SCAN on 200 measured infrared and Raman lines of 41 crystals, half of the frequencies were within 1.6% and nine in ten within 7%, soft ones worst, but no intensity was compared with a measurement."}, "notes": ["By symmetry, the optical modes are 9A2, seen in Raman spectra alone; and 14A1 + 8B1 + 14B2, seen in both Raman and infrared spectra.", "Only a few kinds of bond are examined in naming a mode's motion, so it may also stretch others.", "The lines are at their harmonic, transverse frequencies. Stability away from Γ wasn't calculated. Intensities are areas, averaged over directions and for a mole of the formula as it's written. A relative one has the largest as 100, and is null where symmetry forbids the line. Brackets give the direction of the field that is absorbed. Only the main shares of the kinetic energy are given.", "The remaining notes are on the crystal's structure and ground state.", "The gap in r²SCAN is typically 20 to 30% too narrow, by our tests."], "caution": "Some of these results are doubtful; see the notes after them.", "values": {"infrared_active_lines": 36, "strongest_line_cm-1": 1008, "its_intensity_km_per_mol": 813, "total_intensity_km_per_mol": 3792, "highest_polar_longitudinal_frequency_cm-1": 1065, "lines": [{"frequency_cm-1": 46, "symmetry": "A1 (∥ c)", "relative_intensity": 0, "raman_active": true, "kinetic_energy": "Cs 93%"}, {"frequency_cm-1": 55, "symmetry": "A2", "relative_intensity": null, "raman_active": true, "kinetic_energy": "Cs 89%"}, {"frequency_cm-1": 57, "symmetry": "B2 (∥ b)", "relative_intensity": 0, "raman_active": true, "kinetic_energy": "Cs 99%"}, {"frequency_cm-1": 61, "symmetry": "A1 (∥ c)", "relative_intensity": 0, "raman_active": true, "kinetic_energy": "Cs 97%"}, {"frequency_cm-1": 76, "symmetry": "B2 (∥ b)", "relative_intensity": 2, "raman_active": true, "kinetic_energy": "Cs 86%"}, {"frequency_cm-1": 78, "symmetry": "A2", "relative_intensity": null, "raman_active": true, "kinetic_energy": "Cs 91%"}, {"frequency_cm-1": 78, "symmetry": "A1 (∥ c)", "relative_intensity": 0, "raman_active": true, "kinetic_energy": "Cs 98%"}, {"frequency_cm-1": 79, "symmetry": "B2 (∥ b)", "relative_intensity": 0, "raman_active": true, "kinetic_energy": "Cs 98%"}, {"frequency_cm-1": 82, "symmetry": "B1 (∥ a)", "relative_intensity": 0, "raman_active": true, "kinetic_energy": "Cs 85%, O 15%"}, {"frequency_cm-1": 94, "symmetry": "B2 (∥ b)", "relative_intensity": 11, "raman_active": true, "kinetic_energy": "O 41%, Cs 40%, P 16%"}, {"frequency_cm-1": 103, "symmetry": "A1 (∥ c)", "relative_intensity": 12, "raman_active": true, "kinetic_energy": "O 46%, Cs 29%, P 22%", "motion": "shifts PO₄ groups"}, {"frequency_cm-1": 111, "symmetry": "A2", "relative_intensity": null, "raman_active": true, "kinetic_energy": "O 75%"}, {"frequency_cm-1": 111, "symmetry": "A1 (∥ c)", "relative_intensity": 0, "raman_active": true, "kinetic_energy": "O 68%, P 21%", "motion": "shifts PO₄ groups"}, {"frequency_cm-1": 116, "symmetry": "B1 (∥ a)", "relative_intensity": 11, "raman_active": true, "kinetic_energy": "O 56%, Cs 23%, P 17%"}, {"frequency_cm-1": 143, "symmetry": "B1 (∥ a)", "relative_intensity": 0, "raman_active": true, "kinetic_energy": "O 85%", "motion": "turns PO₄ groups"}, {"frequency_cm-1": 157, "symmetry": "A2", "relative_intensity": null, "raman_active": true, "kinetic_energy": "O 88%", "motion": "turns PO₄ groups"}, {"frequency_cm-1": 158, "symmetry": "B1 (∥ a)", "relative_intensity": 3, "raman_active": true, "kinetic_energy": "O 89%", "motion": "turns PO₄ groups"}, {"frequency_cm-1": 181, "symmetry": "B2 (∥ b)", "relative_intensity": 0, "raman_active": true, "kinetic_energy": "O 68%, P 30%", "motion": "shifts PO₄ groups"}, {"frequency_cm-1": 184, "symmetry": "A1 (∥ c)", "relative_intensity": 0, "raman_active": true, "kinetic_energy": "O 85%", "motion": "turns PO₄ groups"}, {"frequency_cm-1": 190, "symmetry": "A2", "relative_intensity": null, "raman_active": true, "kinetic_energy": "O 82%", "motion": "turns PO₄ groups"}, {"frequency_cm-1": 208, "symmetry": "B2 (∥ b)", "relative_intensity": 0, "raman_active": true, "kinetic_energy": "O 91%", "motion": "turns PO₄ groups"}, {"frequency_cm-1": 360, "symmetry": "B2 (∥ b)", "relative_intensity": 8, "raman_active": true, "kinetic_energy": "Li 90%"}, {"frequency_cm-1": 365, "symmetry": "A1 (∥ c)", "relative_intensity": 0, "raman_active": true, "kinetic_energy": "Li 92%"}, {"frequency_cm-1": 378, "symmetry": "A2", "relative_intensity": null, "raman_active": true, "kinetic_energy": "O 70%, Li 29%", "motion": "bends PO₄ groups"}, {"frequency_cm-1": 390, "symmetry": "B1 (∥ a)", "relative_intensity": 3, "raman_active": true, "kinetic_energy": "O 91%", "motion": "bends PO₄ groups"}, {"frequency_cm-1": 403, "symmetry": "A2", "relative_intensity": null, "raman_active": true, "kinetic_energy": "O 50%, Li 49%"}, {"frequency_cm-1": 415, "symmetry": "A1 (∥ c)", "relative_intensity": 9, "raman_active": true, "kinetic_energy": "O 86%", "motion": "bends PO₄ groups"}, {"frequency_cm-1": 422, "symmetry": "B2 (∥ b)", "relative_intensity": 1, "raman_active": true, "kinetic_energy": "O 83%, Li 16%", "motion": "bends PO₄ groups"}, {"frequency_cm-1": 427, "symmetry": "B1 (∥ a)", "relative_intensity": 41, "raman_active": true, "kinetic_energy": "Li 79%, O 21%"}, {"frequency_cm-1": 468, "symmetry": "A1 (∥ c)", "relative_intensity": 39, "raman_active": true, "kinetic_energy": "Li 67%, O 31%"}, {"frequency_cm-1": 499, "symmetry": "B2 (∥ b)", "relative_intensity": 2, "raman_active": true, "kinetic_energy": "Li 84%, O 16%"}, {"frequency_cm-1": 542, "symmetry": "A1 (∥ c)", "relative_intensity": 9, "raman_active": true, "kinetic_energy": "O 77%, P 22%", "motion": "bends PO₄ groups"}, {"frequency_cm-1": 550, "symmetry": "B2 (∥ b)", "relative_intensity": 14, "raman_active": true, "kinetic_energy": "O 77%, P 20%", "motion": "bends PO₄ groups"}, {"frequency_cm-1": 557, "symmetry": "B1 (∥ a)", "relative_intensity": 8, "raman_active": true, "kinetic_energy": "O 68%, P 26%", "motion": "bends PO₄ groups"}, {"frequency_cm-1": 576, "symmetry": "A2", "relative_intensity": null, "raman_active": true, "kinetic_energy": "O 64%, P 21%, Li 16%", "motion": "bends PO₄ groups"}, {"frequency_cm-1": 579, "symmetry": "B2 (∥ b)", "relative_intensity": 1, "raman_active": true, "kinetic_energy": "O 80%, P 20%", "motion": "bends PO₄ groups"}, {"frequency_cm-1": 595, "symmetry": "A1 (∥ c)", "relative_intensity": 0, "raman_active": true, "kinetic_energy": "O 64%, P 22%", "motion": "bends PO₄ groups"}, {"frequency_cm-1": 917, "symmetry": "A1 (∥ c)", "relative_intensity": 0, "raman_active": true, "kinetic_energy": "O 99%", "motion": "stretches P–O symmetrically"}, {"frequency_cm-1": 919, "symmetry": "B2 (∥ b)", "relative_intensity": 4, "raman_active": true, "kinetic_energy": "O 97%", "motion": "stretches P–O symmetrically"}, {"frequency_cm-1": 977, "symmetry": "A1 (∥ c)", "relative_intensity": 5, "raman_active": true, "kinetic_energy": "O 55%, P 45%", "motion": "stretches P–O antisymmetrically"}, {"frequency_cm-1": 988, "symmetry": "B2 (∥ b)", "relative_intensity": 89, "raman_active": true, "kinetic_energy": "O 55%, P 44%", "motion": "stretches P–O antisymmetrically"}, {"frequency_cm-1": 1006, "symmetry": "A1 (∥ c)", "relative_intensity": 85, "raman_active": true, "kinetic_energy": "O 56%, P 44%", "motion": "stretches P–O antisymmetrically"}, {"frequency_cm-1": 1008, "symmetry": "B1 (∥ a)", "relative_intensity": 100, "raman_active": true, "kinetic_energy": "O 56%, P 44%", "motion": "stretches P–O antisymmetrically"}, {"frequency_cm-1": 1014, "symmetry": "A2", "relative_intensity": null, "raman_active": true, "kinetic_energy": "O 56%, P 44%", "motion": "stretches P–O antisymmetrically"}, {"frequency_cm-1": 1050, "symmetry": "B2 (∥ b)", "relative_intensity": 6, "raman_active": true, "kinetic_energy": "O 56%, P 44%", "motion": "stretches P–O antisymmetrically"}]}, "structure": {"cell": {"a": 5.831, "b": 12.094, "c": 8.043}, "sites": [["Cs", "4a", 0, 0.0746, 0], ["Cs", "4a", 0, 0.3962, 0.1411], ["Li", "4a", 0, 0.209, 0.4114], ["P", "4a", 0, 0.2957, 0.697], ["O", "4a", 0, 0.1705, 0.6522], ["O", "4a", 0, 0.358, 0.5282], ["O", "8b", 0.2177, 0.3253, 0.7976]], "relaxed_in": "r²SCAN", "starting_structure": "a calculated one from the Open Quantum Materials Database"}, "ground_state": {"method": "r²SCAN", "program": "dft", "energy_above_hull_meV_per_atom": 0, "magnetic_order": "none"}, "notes_on_the_results": {"notes": ["The second strongest line, at 988 cm⁻¹, is 89% as strong as the strongest, so a small error could make them change places.", "The Born charges, as means over directions and each element's atoms, are 1.36 for Cs, 1.06 for Li, 3.08 for P and −1.72 for O. A line's dipole needn't follow from the mean Born charges, since their principal values run from −2.43 to −1.26 for O."]}, "run_times": {"this_property": ["r²SCAN DFPT Γ-point phonons, permittivity and Born charges with their ground state (16 atoms, 45 k-points, further k-points of its own for the field's response): 37 s on 16 vCPUs (AMD EPYC)."]}}